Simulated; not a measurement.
{"formula": "KLiMgO2", "space_group": "C2/m", "property": "refractive index and optical absorption", "method": {"name": "r²SCAN by independent particles, moved to HSE06's gap, without excitons, local fields, phonons or spin–orbit coupling", "program": "dft", "known_error": "In our tests on 54 crystals with direct gaps over 1.2 eV, it missed the refractive index measured below the gap by 3% on average, while Abbe numbers were about a quarter too high, and absorption near the edge was often only half the measured."}, "notes": ["The onsets rest on HSE06's gap, which is too narrow in such oxides, and leave out excitons, which lower a real edge and so take back some of that error: little of it in MgO, and more than all of it in cubic Li₂O.", "The remaining notes are on the crystal's structure and ground state.", "The gap in r²SCAN is typically 20 to 30% too narrow, by our tests."], "values": {"refractive_index_at_long_wavelengths": 1.64, "electronic_permittivity": 2.68, "refractive_index_at_589_nm": 1.66, "refractive_index_at_589_nm_by_polarisation": {"along b": 1.64, "at 25° from c": 1.66, "at 55° from a": 1.68}, "birefringence_at_long_wavelengths": 0.033, "birefringence_at_589_nm": 0.036, "abbe_number": 42, "onset_of_direct_absorption_at_1_per_μm_eV": 5.22, "onset_above_band_gap_eV": 0.09, "onset_of_direct_absorption_at_10_per_μm_eV": 5.89, "direct_absorption_at_589_nm_per_μm": 0, "efficiency_of_an_ideal_solar_cell_0.5_μm_thick_by_direct_absorption_percent": 0.0}, "structure": {"cell": {"a": 10.812, "b": 3.348, "c": 8.258, "beta": 120.12}, "sites": [["K", "4i", 0.1607, 0, 0.1309], ["Li", "4i", 0.3361, 0, 0.5525], ["Mg", "4i", 0.0408, 0, 0.6803], ["O", "4i", 0.1557, 0, 0.5549], ["O", "4i", 0.4601, 0, 0.1961]], "relaxed_in": "r²SCAN", "starting_structure": "a calculated one, made by putting other elements into a structure from the Materials Project or the Crystallography Open Database and relaxing it with the learned potential PET-OMat"}, "ground_state": {"method": "r²SCAN", "program": "dft", "energy_above_hull_meV_per_atom": 11, "magnetic_order": "none"}, "notes_on_the_results": {"notes": ["Every transition is moved up by 0.89 eV, which makes the least direct gap 5.20 eV, as in HSE06. The band gap in HSE06 is 5.13 eV, and without phonons nothing is absorbed between the two.", "The transition across r²SCAN's least direct gap, at Γ, is allowed: its Kane energy 2|p|²/m is 2.08 eV, as a mean over polarisations. Another strong transition lies only 0.04 eV higher, and isn't counted.", "The polarisations' onsets lie close together: their spread, from where one reaches 1 per μm to where all do, is 0.05 eV.", "Up to 12 eV, the mean ε₂, smoothed by 0.1 eV, has a peak of 3.1 at 9.5 eV."]}, "run_times": {"this_property": ["HSE06 single point with band energies (10 atoms, 54 k-points, bands at 7 k-points): 9 s on 16 vCPUs (AMD EPYC).", "r²SCAN single point with independent-particle optics (10 atoms, 120 k-points, 60-point k-mesh for the optics, 64 bands, k·p interpolation between the k-points): 17 s on 4 vCPUs (AMD EPYC).", "r²SCAN single point with independent-particle optics (10 atoms, 120 k-points, 1 k-point for the optics, 18 empty bands): 6 s on 4 vCPUs (AMD EPYC).", "Together these used 3.9 vCPU-minutes."]}}